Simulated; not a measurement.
{"formula": "Pt2Ag2Au3", "space_group": "C2/m", "property": "Bader charges", "method": {"name": "r²SCAN, with Bader's analysis of the density", "program": "our DFT code", "known_error": "In our tests on over 100 crystals, our DFT code's and VASP's mean charges of an element differed by 0.01 e in the median, and by about 0.3 e at most, in perchlorates, where our DFT code's match a calculation with all the electrons."}, "notes": ["A Bader charge is not an oxidation state: in a salt it's usually smaller, and in an alloy it also counts how the atoms share the space.", "Our own script averages the atoms' charges, and gives any maximum of the density on a bond between two like atoms of a non-metal or metalloid to those atoms.", "Electrons between the atoms, as in an electride, count as an atom's unless the density has a maximum there.", "The values leave out spin–orbit coupling."], "structure": {"cell": {"a": 9.019, "b": 4.114, "c": 6.371, "beta": 98.39}, "sites": [["Pt", "4i", 0.1417, 0, 0.4276], ["Ag", "4i", 0.4265, 0, 0.2901], ["Au", "2a", 0, 0, 0], ["Au", "4i", 0.2862, 0, 0.8497]], "relaxed_in": "r²SCAN", "starting_structure": "a calculated one from the Alexandria database"}, "values": {"mean_charges_e": {"Pt": -0.2, "Ag": 0.29, "Au": -0.06}, "mean_basin_volumes_Å3": {"Pt": 17.6, "Ag": 14.6, "Au": 17.5}}, "ground_state": {"method": "r²SCAN", "program": "our DFT code", "energy_above_hull_meV_per_atom": 46, "magnetic_order": "none"}, "run_times": {"this_property": ["Our DFT code, r²SCAN single point with Bader charges (7 atoms, 784 k-points): 13 s on 16 vCPUs (AMD EPYC)."]}}